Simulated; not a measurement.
{"formula": "CoPdZn2", "space_group": "P4/mmm", "property": "relaxed structure and formation energy", "method": {"name": "r²SCAN", "program": "dft", "known_error": "On magnetic metals in our tests, it missed measured formation enthalpies by 0.08 eV per atom and volumes by 2% on average. Its competing phases and elements may have used any of our builds. Put on one zero, their energies agreed within 0.13 meV per atom in nine of ten, but about one magnetic run in fifty ended in another state."}, "notes": ["A learned potential took the relaxation's first steps, and DFT finished it. No distortion of lower symmetry was looked for, except any that an order of spins or orbitals brings, so the crystal may be unstable against one.", "The hull is built from a list of measured and predicted phases of these elements, in the same method. Most of those were relaxed by a learned potential and then loosely by DFT, which in a few left the potential's cell as it was.", "In our tests the cohesive energies of 22 transition metals missed by 0.4 eV per atom on average, and a compound carries its elements' errors in proportion.", "The states at the Fermi level are averaged over about 0.1 eV.", "r²SCAN puts the magnetic metals Cr, Fe and Co too low in energy beside many of their compounds, so one that has been made can seem unstable, most of all where that element is among its competing phases. In our tests, the formation energies of CoSb, Co₂P, Zr₂Co, HfCo₂, FeGe, FeSi and Cr₃Si lay about 0.1 to 0.2 eV per atom above measured ones, but those of Pt's alloys with Cr or Fe (CrPt₃, FePt, FePt₃ and Fe₃Pt) lay about as far below.", "r²SCAN can give a metal moments that are too large, or that the real one lacks, and can choose the wrong order."], "structure": {"cell": {"a": 2.842, "c": 6.482}, "sites": [["Co", "1a", 0, 0, 0], ["Pd", "1b", 0, 0, 0.5], ["Zn", "2h", 0.5, 0.5, 0.2397]], "relaxed_in": "r²SCAN", "before_relaxation": {"source": "a calculated one from the Alexandria database", "space_group": "P4/mmm", "cell": {"a": 2.963, "c": 5.98}, "sites": [["Co", "1a", 0, 0, 0], ["Pd", "1b", 0, 0, 0.5], ["Zn", "2h", 0.5, 0.5, 0.2286]]}}, "values": {"formation_energy_eV_per_atom": -0.259, "energy_above_hull_meV_per_atom": 78, "cohesive_energy_eV_per_atom": 3.2, "band_gap_eV": 0.0, "states_at_fermi_level_per_eV_per_atom": 0.29, "unenhanced_sommerfeld_coefficient_mJ_per_K2_per_mol_of_atoms": 0.68, "density_g_per_cm3": 9.39, "volume_Å3_per_atom": 13.09, "magnetic_order": "ferromagnetic", "kind_of_order_is_decided_in_this_method": true, "net_moment_μB_per_formula_unit": 1.53, "dimensions_of_bonding": 3, "is_polar": false, "nearest_neighbours_Å": {"Co–Zn": 2.54, "Pd–Zn": 2.62}, "neighbours": {"Co": "8 Zn at 2.54 Å and 4 Co at 2.84 Å", "Pd": "8 Zn at 2.62 Å and 4 Pd at 2.84 Å", "Zn": "4 Co at 2.54 Å, 4 Pd at 2.62 Å and 4 Zn at 2.84 Å"}, "shortest_distances_of_other_pairs_Å": {"Co–Pd": 3.24}, "lowest_mixture_of_other_formulas": [{"formula": "PdZn3", "space_group": "I4/mmm", "share_of_atoms": 0.5, "formation_energy_eV_per_atom": -0.376, "structure_is_from": "the Materials Project"}, {"formula": "PdZn", "space_group": "P4/mmm", "share_of_atoms": 0.25, "formation_energy_eV_per_atom": -0.596, "structure_is_from": "the Materials Project"}, {"formula": "Co", "share_of_atoms": 0.25}], "energy_above_that_mixture_meV_per_atom": 78}, "notes_on_the_results": {"notes": ["The formation energy is relative to ferromagnetic fcc Co (lower in r²SCAN than its usual form), fcc Pd (ferromagnetic in r²SCAN, unlike the real metal; the moments lower that metal by about 10 meV per Pd atom) and hcp Zn.", "Another structure of this formula, one built by analogy with a form of RhPdZn₂, in space group Fm-3m, lies 11 meV per atom above the crystal."]}, "run_times": {"relaxation_and_ground_state": ["The learned potential PET-OMat, first guess at the structure, which DFT may not use (4 atoms): 11 s on 4 vCPUs (AMD EPYC).", "r²SCAN single point, 16 runs: from 6 s (4 atoms, 784 k-points, light settings) to 57 s (16 atoms, 196 k-points, spin-polarised, light settings) on 4 vCPUs (AMD EPYC), summing to 4.8 min.", "r²SCAN single point, 2 runs (16 atoms, spin-polarised): 22 s (216 k-points, light settings) and 47 s (1,156 k-points) on 16 vCPUs (AMD EPYC).", "r²SCAN relaxation, 2 runs (4 atoms, spin-polarised): 16 s (648 k-points, 6 steps) and 21 s (810 k-points, 7 steps) on 4 vCPUs (AMD EPYC).", "r²SCAN relaxation, 3 runs (spin-polarised): from 24 s (4 atoms, 3,920 k-points, 6 steps) to 25 s (4 atoms, 4,624 k-points, 6 steps) on 16 vCPUs (AMD EPYC), summing to 73 s.", "r²SCAN single point (16 atoms, 450 k-points, spin-polarised): 4.0 min on 16 vCPUs (AMD EPYC).", "r²SCAN single point with band energies (4 atoms, 4,624 k-points, bands at 337 k-points, spin-polarised): 19 s on 16 vCPUs (AMD EPYC).", "Together these used 2.1 vCPU-hours."]}}